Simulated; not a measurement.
{"material": "amorphous Ta₂O₅ on 4H-SiC", "family": "amorphous insulators on GaN and silicon carbide", "design": {"channel": "4H-SiC", "host": "Ta", "guest": "Ta", "share": 0.1, "nitrogen": 0}, "what": "one periodic stack of amorphous Ta₂O₅ and 4H-SiC(0001), with two interfaces", "formula": "Ta26C120H24O77Si120", "method": "Quenched from the melt with the learned potential PET-MAD, and partly relaxed in r²SCAN with the channel's inner planes held. The barriers use this stack's line-up, HSE06 edges for the channel, and dielectric-dependent PBE0 edges for the vibrating glass. The channel is two mirrored halves, whose backs are capped with hydrogen and face each other across a gap.", "check_against_measurements": {"summary": "Barriers for holes were compared with 18 photoemission values from three groups, mostly of simple oxides on GaN. A change of insulator within one group's values was 0.63 eV off, against 1.03 eV for predicting no change, but among the metal oxides alone it was hardly better than predicting no change. Barriers for electrons failed the same check (1.6 eV off, no better than no change), and oxynitrides, the interface's own dipole and the other properties are unchecked.", "properties": {"barrier for holes": {"bar": "missed, with an error in a change of 0.63 eV, where 0.5 was allowed and predicting no change gives 1.03", "least_change_taken_as_resolved": "0.65 eV"}}, "failed": {"barrier for electrons": "an error in a change of 1.63 eV, against a bar of 0.50 and 1.60 for predicting no change"}}, "caveats": ["The hybrid's gaps of these glasses can miss those of real films by about 2 eV either way. Silica's is 9.9 eV against a measured 8.9 (Afanas'ev and Stesmans, 2000), and MgO's barriers on GaN are 2.3 eV for holes and 0.1 for electrons, against a measured 1.2 and 2.8 (Supardan and colleagues, 2019)."], "caution": "Some of these results are doubtful; see the notes after them.", "quench_ps": 13.8, "barriers_ev": {"electrons": 0.508, "holes": 2.034}, "r2scan_gap_at_one_k_point_ev": 2.159, "largest_force_left_ev_angstrom": 0.067, "structure_from_learned_potential": {"lattice_angstrom": [[9.228, 5.328, 0.0], [-9.228, 5.328, 0.0], [0.0, 0.0, 45.139]], "sites_fractional": [["Si", 0.9991, 0.5011, 0.6074], ["Si", 0.1646, 0.8359, 0.6067], ["Si", 0.9946, 0.9965, 0.606], ["Si", 0.1641, 0.3317, 0.6066], ["Si", 0.3348, 0.6724, 0.6078], ["Si", 0.3286, 0.1667, 0.6073], ["Si", 0.4961, 0.4995, 0.6087], ["Si", 0.6615, 0.8352, 0.6073], ["Si", 0.4991, 0.0017, 0.6062], ["Si", 0.6696, 0.3372, 0.6088], ["Si", 0.8339, 0.6643, 0.6075], ["Si", 0.8332, 0.164, 0.608], ["C", 0.1666, 0.6685, 0.5939], ["C", 0.3321, 0.0023, 0.5933], ["C", 0.1626, 0.1645, 0.5927], ["C", 0.3322, 0.5019, 0.594], ["C", 0.4987, 0.8352, 0.5921], ["C", 0.4996, 0.3342, 0.5947], ["C", 0.6647, 0.6664, 0.5955], ["C", 0.8296, 0.998, 0.5926], ["C", 0.6679, 0.1696, 0.5943], ["C", 0.8324, 0.5, 0.5927], ["C", 0.9967, 0.8315, 0.5925], ["C", 0.9983, 0.333, 0.5938], ["Si", 0.1667, 0.667, 0.5517], ["Si", 0.333, 0.0005, 0.5514], ["Si", 0.1659, 0.1661, 0.5512], ["Si", 0.3334, 0.5006, 0.5518], ["Si", 0.4998, 0.8336, 0.551], ["Si", 0.5002, 0.3337, 0.552], ["Si", 0.6662, 0.6664, 0.5522], ["Si", 0.8324, 0.9996, 0.5512], ["Si", 0.6673, 0.1677, 0.5519], ["Si", 0.833, 0.4999, 0.5514], ["Si", 0.9992, 0.8326, 0.5511], ["Si", 0.9994, 0.3331, 0.5517], ["C", 0.1667, 0.5, 0.5375], ["C", 0.3333, 0.8333, 0.5375], ["C", 0.1667, 1.0, 0.5375], ["C", 0.3333, 0.3333, 0.5375], ["C", 0.5, 0.6667, 0.5375], ["C", 0.5, 0.1667, 0.5375], ["C", 0.6667, 0.5, 0.5375], ["C", 0.8333, 0.8333, 0.5375], ["C", 0.6667, 1.0, 0.5375], ["C", 0.8333, 0.3333, 0.5375], ["C", 0.0, 0.6667, 0.5375], ["C", 0.0, 0.1667, 0.5375], ["Si", 0.1667, 0.5, 0.4955], ["Si", 0.3333, 0.8333, 0.4955], ["Si", 0.1667, 1.0, 0.4955], ["Si", 0.3333, 0.3333, 0.4955], ["Si", 0.5, 0.6667, 0.4955], ["Si", 0.5, 0.1667, 0.4955], ["Si", 0.6667, 0.5, 0.4955], ["Si", 0.8333, 0.8333, 0.4955], ["Si", 0.6667, 1.0, 0.4955], ["Si", 0.8333, 0.3333, 0.4955], ["Si", 0.0, 0.6667, 0.4955], ["Si", 0.0, 0.1667, 0.4955], ["C", 0.1667, 0.6667, 0.4816], ["C", 0.3333, 0.0, 0.4816], ["C", 0.1667, 0.1667, 0.4816], ["C", 0.3333, 0.5, 0.4816], ["C", 0.5, 0.8333, 0.4816], ["C", 0.5, 0.3333, 0.4816], ["C", 0.6667, 0.6667, 0.4816], ["C", 0.8333, 0.0, 0.4816], ["C", 0.6667, 0.1667, 0.4816], ["C", 0.8333, 0.5, 0.4816], ["C", 0.0, 0.8333, 0.4816], ["C", 0.0, 0.3333, 0.4816], ["Si", 0.1667, 0.6667, 0.4398], ["Si", 0.3333, 0.0, 0.4398], ["Si", 0.1667, 0.1667, 0.4398], ["Si", 0.3333, 0.5, 0.4398], ["Si", 0.5, 0.8333, 0.4398], ["Si", 0.5, 0.3333, 0.4398], ["Si", 0.6667, 0.6667, 0.4398], ["Si", 0.8333, 0.0, 0.4398], ["Si", 0.6667, 0.1667, 0.4398], ["Si", 0.8333, 0.5, 0.4398], ["Si", 0.0, 0.8333, 0.4398], ["Si", 0.0, 0.3333, 0.4398], ["C", 1.0, 0.5, 0.4259], ["C", 0.1667, 0.8333, 0.4259], ["C", 0.0, 0.0, 0.4259], ["C", 0.1667, 0.3333, 0.4259], ["C", 0.3333, 0.6667, 0.4259], ["C", 0.3333, 0.1667, 0.4259], ["C", 0.5, 0.5, 0.4259], ["C", 0.6667, 0.8333, 0.4259], ["C", 0.5, 1.0, 0.4259], ["C", 0.6667, 0.3333, 0.4259], ["C", 0.8333, 0.6667, 0.4259], ["C", 0.8333, 0.1667, 0.4259], ["Si", 1.0, 0.5, 0.384], ["Si", 0.1667, 0.8333, 0.384], ["Si", 0.0, 0.0, 0.384], ["Si", 0.1667, 0.3333, 0.384], ["Si", 0.3333, 0.6667, 0.384], ["Si", 0.3333, 0.1667, 0.384], ["Si", 0.5, 0.5, 0.384], ["Si", 0.6667, 0.8333, 0.384], ["Si", 0.5, 1.0, 0.384], ["Si", 0.6667, 0.3333, 0.384], ["Si", 0.8333, 0.6667, 0.384], ["Si", 0.8333, 0.1667, 0.384], ["C", 0.1667, 0.6667, 0.37], ["C", 0.3333, 0.0, 0.37], ["C", 0.1667, 0.1667, 0.37], ["C", 0.3333, 0.5, 0.37], ["C", 0.5, 0.8333, 0.37], ["C", 0.5, 0.3333, 0.37], ["C", 0.6667, 0.6667, 0.37], ["C", 0.8333, 0.0, 0.37], ["C", 0.6667, 0.1667, 0.37], ["C", 0.8333, 0.5, 0.37], ["C", 0.0, 0.8333, 0.37], ["C", 0.0, 0.3333, 0.37], ["H", 0.1667, 0.6667, 0.3463], ["H", 0.3333, 0.0, 0.3463], ["H", 0.1667, 0.1667, 0.3463], ["H", 0.3333, 0.5, 0.3463], ["H", 0.5, 0.8333, 0.3463], ["H", 0.5, 0.3333, 0.3463], ["H", 0.6667, 0.6667, 0.3463], ["H", 0.8333, 0.0, 0.3463], ["H", 0.6667, 0.1667, 0.3463], ["H", 0.8333, 0.5, 0.3463], ["H", 0.0, 0.8333, 0.3463], ["H", 0.0, 0.3333, 0.3463], ["Si", 0.9993, 0.5057, 0.9998], ["Si", 0.171, 0.8377, 0.9989], ["Si", 0.0021, 0.0033, 0.0012], ["Si", 0.1692, 0.3352, 0.0012], ["Si", 0.332, 0.6655, 0.0008], ["Si", 0.3325, 0.1674, 0.0018], ["Si", 0.4993, 0.4982, 0.0013], ["Si", 0.6664, 0.8347, 0.9987], ["Si", 0.498, 0.0013, 0.9994], ["Si", 0.6653, 0.3356, 0.0012], ["Si", 0.8332, 0.6667, 0.0002], ["Si", 0.8378, 0.1731, 0.9978], ["C", 0.1671, 0.67, 0.0137], ["C", 0.3339, 0.0019, 0.0145], ["C", 0.1673, 0.1686, 0.0153], ["C", 0.3345, 0.5009, 0.0149], ["C", 0.5001, 0.835, 0.013], ["C", 0.4989, 0.3328, 0.0153], ["C", 0.6666, 0.6683, 0.0134], ["C", 0.8332, 0.0029, 0.0127], ["C", 0.668, 0.1677, 0.0126], ["C", 0.8323, 0.5008, 0.0147], ["C", 0.0015, 0.8346, 0.0131], ["C", 0.0023, 0.3381, 0.0131], ["Si", 0.1666, 0.6674, 0.0556], ["Si", 0.3334, 0.0, 0.056], ["Si", 0.1668, 0.1671, 0.0564], ["Si", 0.3334, 0.5001, 0.0562], ["Si", 0.5002, 0.8338, 0.0553], ["Si", 0.4998, 0.3331, 0.0564], ["Si", 0.6667, 0.6672, 0.0555], ["Si", 0.8329, 0.0006, 0.0552], ["Si", 0.6671, 0.1666, 0.0552], ["Si", 0.8332, 0.5001, 0.056], ["Si", 0.0005, 0.8334, 0.0554], ["Si", 0.0001, 0.3341, 0.0554], ["C", 0.1667, 0.5, 0.0696], ["C", 0.3333, 0.8333, 0.0696], ["C", 0.1667, 1.0, 0.0696], ["C", 0.3333, 0.3333, 0.0696], ["C", 0.5, 0.6667, 0.0696], ["C", 0.5, 0.1667, 0.0696], ["C", 0.6667, 0.5, 0.0696], ["C", 0.8333, 0.8333, 0.0696], ["C", 0.6667, 1.0, 0.0696], ["C", 0.8333, 0.3333, 0.0696], ["C", 0.0, 0.6667, 0.0696], ["C", 0.0, 0.1667, 0.0696], ["Si", 0.1667, 0.5, 0.1116], ["Si", 0.3333, 0.8333, 0.1116], ["Si", 0.1667, 1.0, 0.1116], ["Si", 0.3333, 0.3333, 0.1116], ["Si", 0.5, 0.6667, 0.1116], ["Si", 0.5, 0.1667, 0.1116], ["Si", 0.6667, 0.5, 0.1116], ["Si", 0.8333, 0.8333, 0.1116], ["Si", 0.6667, 1.0, 0.1116], ["Si", 0.8333, 0.3333, 0.1116], ["Si", 0.0, 0.6667, 0.1116], ["Si", 0.0, 0.1667, 0.1116], ["C", 0.1667, 0.6667, 0.1255], ["C", 0.3333, 0.0, 0.1255], ["C", 0.1667, 0.1667, 0.1255], ["C", 0.3333, 0.5, 0.1255], ["C", 0.5, 0.8333, 0.1255], ["C", 0.5, 0.3333, 0.1255], ["C", 0.6667, 0.6667, 0.1255], ["C", 0.8333, 0.0, 0.1255], ["C", 0.6667, 0.1667, 0.1255], ["C", 0.8333, 0.5, 0.1255], ["C", 0.0, 0.8333, 0.1255], ["C", 0.0, 0.3333, 0.1255], ["Si", 0.1667, 0.6667, 0.1674], ["Si", 0.3333, 0.0, 0.1674], ["Si", 0.1667, 0.1667, 0.1674], ["Si", 0.3333, 0.5, 0.1674], ["Si", 0.5, 0.8333, 0.1674], ["Si", 0.5, 0.3333, 0.1674], ["Si", 0.6667, 0.6667, 0.1674], ["Si", 0.8333, 0.0, 0.1674], ["Si", 0.6667, 0.1667, 0.1674], ["Si", 0.8333, 0.5, 0.1674], ["Si", 0.0, 0.8333, 0.1674], ["Si", 0.0, 0.3333, 0.1674], ["C", 1.0, 0.5, 0.1812], ["C", 0.1667, 0.8333, 0.1812], ["C", 0.0, 0.0, 0.1812], ["C", 0.1667, 0.3333, 0.1812], ["C", 0.3333, 0.6667, 0.1812], ["C", 0.3333, 0.1667, 0.1812], ["C", 0.5, 0.5, 0.1812], ["C", 0.6667, 0.8333, 0.1812], ["C", 0.5, 1.0, 0.1812], ["C", 0.6667, 0.3333, 0.1812], ["C", 0.8333, 0.6667, 0.1812], ["C", 0.8333, 0.1667, 0.1812], ["Si", 1.0, 0.5, 0.2231], ["Si", 0.1667, 0.8333, 0.2231], ["Si", 0.0, 0.0, 0.2231], ["Si", 0.1667, 0.3333, 0.2231], ["Si", 0.3333, 0.6667, 0.2231], ["Si", 0.3333, 0.1667, 0.2231], ["Si", 0.5, 0.5, 0.2231], ["Si", 0.6667, 0.8333, 0.2231], ["Si", 0.5, 1.0, 0.2231], ["Si", 0.6667, 0.3333, 0.2231], ["Si", 0.8333, 0.6667, 0.2231], ["Si", 0.8333, 0.1667, 0.2231], ["C", 0.1667, 0.6667, 0.2371], ["C", 0.3333, 0.0, 0.2371], ["C", 0.1667, 0.1667, 0.2371], ["C", 0.3333, 0.5, 0.2371], ["C", 0.5, 0.8333, 0.2371], ["C", 0.5, 0.3333, 0.2371], ["C", 0.6667, 0.6667, 0.2371], ["C", 0.8333, 0.0, 0.2371], ["C", 0.6667, 0.1667, 0.2371], ["C", 0.8333, 0.5, 0.2371], ["C", 0.0, 0.8333, 0.2371], ["C", 0.0, 0.3333, 0.2371], ["H", 0.1667, 0.6667, 0.2608], ["H", 0.3333, 0.0, 0.2608], ["H", 0.1667, 0.1667, 0.2608], ["H", 0.3333, 0.5, 0.2608], ["H", 0.5, 0.8333, 0.2608], ["H", 0.5, 0.3333, 0.2608], ["H", 0.6667, 0.6667, 0.2608], ["H", 0.8333, 0.0, 0.2608], ["H", 0.6667, 0.1667, 0.2608], ["H", 0.8333, 0.5, 0.2608], ["H", 0.0, 0.8333, 0.2608], ["H", 0.0, 0.3333, 0.2608], ["O", 0.6901, 0.024, 0.9193], ["O", 0.4886, 0.4777, 0.9653], ["O", 0.3096, 0.9216, 0.7965], ["Ta", 0.845, 0.4848, 0.6726], ["O", 0.4293, 0.7495, 0.7656], ["O", 0.8401, 0.3717, 0.9179], ["O", 0.8352, 0.6583, 0.9642], ["O", 0.1998, 0.8058, 0.7409], ["O", 0.5592, 0.4602, 0.8416], ["O", 0.1736, 0.3238, 0.6426], ["O", 0.9357, 0.7336, 0.7548], ["O", 0.497, 0.9966, 0.6421], ["O", 0.8359, 0.8484, 0.9109], ["O", 0.3167, 0.1772, 0.6434], ["O", 0.999, 0.0187, 0.8631], ["O", 0.414, 0.9698, 0.6954], ["O", 0.3656, 0.8787, 0.9031], ["O", 0.9884, 0.5227, 0.9641], ["Ta", 0.155, 0.1527, 0.9366], ["O", 0.3747, 0.5467, 0.8108], ["O", 0.9751, 0.9763, 0.6424], ["O", 0.3584, 0.1541, 0.8274], ["O", 0.9899, 0.6997, 0.9081], ["O", 0.2882, 0.7194, 0.8469], ["Ta", 0.5211, 0.3535, 0.9358], ["O", 0.2204, 0.3618, 0.6987], ["O", 0.6909, 0.3583, 0.6452], ["O", 0.7863, 0.4063, 0.7628], ["O", 0.5249, 0.8759, 0.8222], ["O", 0.1691, 0.6518, 0.7871], ["O", 0.9974, 0.671, 0.6898], ["O", 0.8294, 0.7147, 0.8573], ["Ta", 0.7466, 0.5711, 0.7465], ["O", 0.4053, 0.2539, 0.6969], ["O", 0.6552, 0.9503, 0.693], ["O", 0.6802, 0.4963, 0.9165], ["O", 0.5691, 0.1003, 0.7594], ["Ta", 0.395, 0.3799, 0.8174], ["O", 0.6176, 0.62, 0.7388], ["O", 0.5612, 0.0856, 0.8599], ["O", 0.4299, 0.312, 0.7826], ["O", 0.1828, 0.332, 0.9647], ["Ta", 0.759, 0.2297, 0.7719], ["O", 0.0227, 0.1802, 0.9155], ["Ta", 0.4602, 0.8787, 0.8628], ["O", 0.838, 0.1419, 0.6437], ["O", 0.1497, 0.904, 0.8585], ["O", 0.3216, 0.6433, 0.9652], ["O", 0.3552, 0.6986, 0.6436], ["O", 0.1379, 0.9822, 0.6966], ["Ta", 0.8749, 0.553, 0.934], ["O", 0.587, 0.8292, 0.8788], ["O", 0.741, 0.4821, 0.7072], ["O", 0.9026, 0.2246, 0.7476], ["Ta", 0.8571, 0.2057, 0.9179], ["O", 0.7989, 0.4195, 0.8468], ["O", 0.4793, 0.9983, 0.9633], ["O", 0.0821, 0.9574, 0.7988], ["O", 0.8543, 0.1934, 0.962], ["Ta", 0.354, 0.7127, 0.8065], ["O", 0.9641, 0.6716, 0.8116], ["Ta", 0.4305, 0.1214, 0.7871], ["O", 0.1526, 0.8484, 0.6424], ["O", 0.3287, 0.1674, 0.9648], ["Ta", 0.3245, 0.3322, 0.6676], ["O", 0.1438, 0.4887, 0.739], ["O", 0.8475, 0.2074, 0.8745], ["Ta", 0.1495, 0.0567, 0.8342], ["Ta", 0.4783, 0.8566, 0.671], ["O", 0.6658, 0.8334, 0.9625], ["Ta", 0.0058, 0.8281, 0.6708], ["O", 0.476, 0.486, 0.6461], ["Ta", 0.9787, 0.8464, 0.8818], ["Ta", 0.3407, 0.9789, 0.9333], ["Ta", 0.7713, 0.5648, 0.8281], ["Ta", 0.0948, 0.7887, 0.7812], ["O", 0.8476, 0.6578, 0.6442], ["O", 0.1928, 0.8545, 0.9628], ["O", 0.654, 0.347, 0.9651], ["O", 0.9622, 0.1288, 0.6982], ["O", 0.4741, 0.173, 0.919], ["O", 0.333, 0.3321, 0.9206], ["O", 0.6498, 0.8463, 0.6438], ["O", 0.8384, 0.2023, 0.8094], ["O", 0.3689, 0.711, 0.7015], ["Ta", 0.0299, 0.3186, 0.7143], ["Ta", 0.3092, 0.5081, 0.9353], ["O", 0.8468, 0.8386, 0.6876], ["O", 0.202, 0.2614, 0.8322], ["Ta", 0.7425, 0.2231, 0.8427], ["O", 0.6998, 0.5632, 0.7909], ["O", 0.9902, 0.5012, 0.643], ["Ta", 0.2807, 0.6867, 0.738], ["O", 0.9175, 0.373, 0.6935], ["O", 0.024, 0.0264, 0.9654], ["O", 0.3168, 0.0886, 0.7512], ["Ta", 0.3243, 0.0647, 0.7107], ["O", 0.17, 0.4906, 0.9127], ["Ta", 0.8255, 0.9942, 0.6719], ["O", 0.1733, 0.0078, 0.9161], ["O", 0.4938, 0.6411, 0.919], ["O", 0.6184, 0.2251, 0.8073], ["Ta", 0.6591, 0.8297, 0.9195]]}, "structure_after_r2scan": {"lattice_angstrom": [[9.228, 5.328, 0.0], [-9.228, 5.328, 0.0], [0.0, 0.0, 45.139]], "sites_fractional": [["Si", 0.0, 0.4995, 0.607], ["Si", 0.1649, 0.8347, 0.6064], ["Si", 0.995, 0.9947, 0.6056], ["Si", 0.1652, 0.3303, 0.6067], ["Si", 0.3353, 0.671, 0.6075], ["Si", 0.3294, 0.1652, 0.6068], ["Si", 0.4963, 0.4972, 0.6086], ["Si", 0.6618, 0.8333, 0.6069], ["Si", 0.4995, 0.0001, 0.6059], ["Si", 0.6703, 0.3353, 0.6083], ["Si", 0.8344, 0.6625, 0.6072], ["Si", 0.8337, 0.162, 0.6076], ["C", 0.167, 0.6674, 0.5938], ["C", 0.3326, 0.0008, 0.5932], ["C", 0.1629, 0.1631, 0.5927], ["C", 0.3327, 0.5007, 0.5941], ["C", 0.4991, 0.8338, 0.5919], ["C", 0.5004, 0.3328, 0.5945], ["C", 0.665, 0.6646, 0.5955], ["C", 0.8302, 0.9963, 0.5924], ["C", 0.6683, 0.1679, 0.5942], ["C", 0.8332, 0.4986, 0.5926], ["C", 0.997, 0.8301, 0.5923], ["C", 0.9993, 0.3315, 0.5938], ["Si", 0.1668, 0.6668, 0.5517], ["Si", 0.3331, 0.0002, 0.5513], ["Si", 0.1657, 0.1658, 0.5512], ["Si", 0.3334, 0.5004, 0.5518], ["Si", 0.4998, 0.8333, 0.5509], ["Si", 0.5004, 0.3334, 0.552], ["Si", 0.6662, 0.666, 0.5521], ["Si", 0.8325, 0.9992, 0.5511], ["Si", 0.6674, 0.1673, 0.5518], ["Si", 0.8332, 0.4997, 0.5513], ["Si", 0.9991, 0.8323, 0.551], ["Si", 0.9997, 0.3328, 0.5517], ["C", 0.1667, 0.5, 0.5375], ["C", 0.3333, 0.8333, 0.5375], ["C", 0.1667, 1.0, 0.5375], ["C", 0.3333, 0.3333, 0.5375], ["C", 0.5, 0.6667, 0.5375], ["C", 0.5, 0.1667, 0.5375], ["C", 0.6667, 0.5, 0.5375], ["C", 0.8333, 0.8333, 0.5375], ["C", 0.6667, 1.0, 0.5375], ["C", 0.8333, 0.3333, 0.5375], ["C", 0.0, 0.6667, 0.5375], ["C", 0.0, 0.1667, 0.5375], ["Si", 0.1667, 0.5, 0.4955], ["Si", 0.3333, 0.8333, 0.4955], ["Si", 0.1667, 1.0, 0.4955], ["Si", 0.3333, 0.3333, 0.4955], ["Si", 0.5, 0.6667, 0.4955], ["Si", 0.5, 0.1667, 0.4955], ["Si", 0.6667, 0.5, 0.4955], ["Si", 0.8333, 0.8333, 0.4955], ["Si", 0.6667, 1.0, 0.4955], ["Si", 0.8333, 0.3333, 0.4955], ["Si", 0.0, 0.6667, 0.4955], ["Si", 0.0, 0.1667, 0.4955], ["C", 0.1667, 0.6667, 0.4816], ["C", 0.3333, 0.0, 0.4816], ["C", 0.1667, 0.1667, 0.4816], ["C", 0.3333, 0.5, 0.4816], ["C", 0.5, 0.8333, 0.4816], ["C", 0.5, 0.3333, 0.4816], ["C", 0.6667, 0.6667, 0.4816], ["C", 0.8333, 0.0, 0.4816], ["C", 0.6667, 0.1667, 0.4816], ["C", 0.8333, 0.5, 0.4816], ["C", 0.0, 0.8333, 0.4816], ["C", 0.0, 0.3333, 0.4816], ["Si", 0.1667, 0.6667, 0.4398], ["Si", 0.3333, 0.0, 0.4398], ["Si", 0.1667, 0.1667, 0.4398], ["Si", 0.3333, 0.5, 0.4398], ["Si", 0.5, 0.8333, 0.4398], ["Si", 0.5, 0.3333, 0.4398], ["Si", 0.6667, 0.6667, 0.4398], ["Si", 0.8333, 0.0, 0.4398], ["Si", 0.6667, 0.1667, 0.4398], ["Si", 0.8333, 0.5, 0.4398], ["Si", 0.0, 0.8333, 0.4398], ["Si", 0.0, 0.3333, 0.4398], ["C", 1.0, 0.5, 0.4259], ["C", 0.1667, 0.8333, 0.4259], ["C", 0.0, 0.0, 0.4259], ["C", 0.1667, 0.3333, 0.4259], ["C", 0.3333, 0.6667, 0.4259], ["C", 0.3333, 0.1667, 0.4259], ["C", 0.5, 0.5, 0.4259], ["C", 0.6667, 0.8333, 0.4259], ["C", 0.5, 1.0, 0.4259], ["C", 0.6667, 0.3333, 0.4259], ["C", 0.8333, 0.6667, 0.4259], ["C", 0.8333, 0.1667, 0.4259], ["Si", 1.0, 0.5, 0.384], ["Si", 0.1667, 0.8333, 0.384], ["Si", 0.0, 0.0, 0.384], ["Si", 0.1667, 0.3333, 0.384], ["Si", 0.3333, 0.6667, 0.384], ["Si", 0.3333, 0.1667, 0.384], ["Si", 0.5, 0.5, 0.384], ["Si", 0.6667, 0.8333, 0.384], ["Si", 0.5, 1.0, 0.384], ["Si", 0.6667, 0.3333, 0.384], ["Si", 0.8333, 0.6667, 0.384], ["Si", 0.8333, 0.1667, 0.384], ["C", 0.1667, 0.6667, 0.37], ["C", 0.3333, 0.0, 0.37], ["C", 0.1667, 0.1667, 0.37], ["C", 0.3333, 0.5, 0.37], ["C", 0.5, 0.8333, 0.37], ["C", 0.5, 0.3333, 0.37], ["C", 0.6667, 0.6667, 0.37], ["C", 0.8333, 0.0, 0.37], ["C", 0.6667, 0.1667, 0.37], ["C", 0.8333, 0.5, 0.37], ["C", 0.0, 0.8333, 0.37], ["C", 0.0, 0.3333, 0.37], ["H", 0.1667, 0.6667, 0.3463], ["H", 0.3333, 0.0, 0.3463], ["H", 0.1667, 0.1667, 0.3463], ["H", 0.3333, 0.5, 0.3463], ["H", 0.5, 0.8333, 0.3463], ["H", 0.5, 0.3333, 0.3463], ["H", 0.6667, 0.6667, 0.3463], ["H", 0.8333, 0.0, 0.3463], ["H", 0.6667, 0.1667, 0.3463], ["H", 0.8333, 0.5, 0.3463], ["H", 0.0, 0.8333, 0.3463], ["H", 0.0, 0.3333, 0.3463], ["Si", 0.9998, 0.5041, 0.9998], ["Si", 0.171, 0.8364, 0.999], ["Si", 0.0018, 0.0022, 0.0011], ["Si", 0.1694, 0.3343, 0.0011], ["Si", 0.3325, 0.6645, 0.0005], ["Si", 0.3328, 0.166, 0.0017], ["Si", 0.4996, 0.4972, 0.0013], ["Si", 0.6669, 0.8336, 0.9987], ["Si", 0.4986, 0.0003, 0.9996], ["Si", 0.6657, 0.3344, 0.0012], ["Si", 0.8333, 0.6656, 0.9999], ["Si", 0.8374, 0.1712, 0.998], ["C", 0.1676, 0.6687, 0.0135], ["C", 0.3343, 0.0009, 0.0145], ["C", 0.1675, 0.1678, 0.015], ["C", 0.3346, 0.5001, 0.0147], ["C", 0.5004, 0.8338, 0.0128], ["C", 0.4993, 0.3318, 0.0151], ["C", 0.667, 0.6673, 0.0132], ["C", 0.8333, 0.0016, 0.0127], ["C", 0.6681, 0.1669, 0.0126], ["C", 0.8327, 0.5, 0.0146], ["C", 0.0014, 0.8337, 0.0129], ["C", 0.0023, 0.3367, 0.013], ["Si", 0.1667, 0.6672, 0.0555], ["Si", 0.3334, 0.9998, 0.056], ["Si", 0.1669, 0.167, 0.0563], ["Si", 0.3334, 0.4999, 0.0562], ["Si", 0.5001, 0.8334, 0.0553], ["Si", 0.4997, 0.3328, 0.0564], ["Si", 0.6667, 0.6669, 0.0555], ["Si", 0.8329, 0.0003, 0.0552], ["Si", 0.667, 0.1664, 0.0552], ["Si", 0.8332, 0.4999, 0.056], ["Si", 0.0004, 0.8331, 0.0554], ["Si", 0.0002, 0.3339, 0.0553], ["C", 0.1667, 0.5, 0.0696], ["C", 0.3333, 0.8333, 0.0696], ["C", 0.1667, 1.0, 0.0696], ["C", 0.3333, 0.3333, 0.0696], ["C", 0.5, 0.6667, 0.0696], ["C", 0.5, 0.1667, 0.0696], ["C", 0.6667, 0.5, 0.0696], ["C", 0.8333, 0.8333, 0.0696], ["C", 0.6667, 1.0, 0.0696], ["C", 0.8333, 0.3333, 0.0696], ["C", 0.0, 0.6667, 0.0696], ["C", 0.0, 0.1667, 0.0696], ["Si", 0.1667, 0.5, 0.1116], ["Si", 0.3333, 0.8333, 0.1116], ["Si", 0.1667, 1.0, 0.1116], ["Si", 0.3333, 0.3333, 0.1116], ["Si", 0.5, 0.6667, 0.1116], ["Si", 0.5, 0.1667, 0.1116], ["Si", 0.6667, 0.5, 0.1116], ["Si", 0.8333, 0.8333, 0.1116], ["Si", 0.6667, 1.0, 0.1116], ["Si", 0.8333, 0.3333, 0.1116], ["Si", 0.0, 0.6667, 0.1116], ["Si", 0.0, 0.1667, 0.1116], ["C", 0.1667, 0.6667, 0.1255], ["C", 0.3333, 0.0, 0.1255], ["C", 0.1667, 0.1667, 0.1255], ["C", 0.3333, 0.5, 0.1255], ["C", 0.5, 0.8333, 0.1255], ["C", 0.5, 0.3333, 0.1255], ["C", 0.6667, 0.6667, 0.1255], ["C", 0.8333, 0.0, 0.1255], ["C", 0.6667, 0.1667, 0.1255], ["C", 0.8333, 0.5, 0.1255], ["C", 0.0, 0.8333, 0.1255], ["C", 0.0, 0.3333, 0.1255], ["Si", 0.1667, 0.6667, 0.1674], ["Si", 0.3333, 0.0, 0.1674], ["Si", 0.1667, 0.1667, 0.1674], ["Si", 0.3333, 0.5, 0.1674], ["Si", 0.5, 0.8333, 0.1674], ["Si", 0.5, 0.3333, 0.1674], ["Si", 0.6667, 0.6667, 0.1674], ["Si", 0.8333, 0.0, 0.1674], ["Si", 0.6667, 0.1667, 0.1674], ["Si", 0.8333, 0.5, 0.1674], ["Si", 0.0, 0.8333, 0.1674], ["Si", 0.0, 0.3333, 0.1674], ["C", 1.0, 0.5, 0.1812], ["C", 0.1667, 0.8333, 0.1812], ["C", 0.0, 0.0, 0.1812], ["C", 0.1667, 0.3333, 0.1812], ["C", 0.3333, 0.6667, 0.1812], ["C", 0.3333, 0.1667, 0.1812], ["C", 0.5, 0.5, 0.1812], ["C", 0.6667, 0.8333, 0.1812], ["C", 0.5, 1.0, 0.1812], ["C", 0.6667, 0.3333, 0.1812], ["C", 0.8333, 0.6667, 0.1812], ["C", 0.8333, 0.1667, 0.1812], ["Si", 1.0, 0.5, 0.2231], ["Si", 0.1667, 0.8333, 0.2231], ["Si", 0.0, 0.0, 0.2231], ["Si", 0.1667, 0.3333, 0.2231], ["Si", 0.3333, 0.6667, 0.2231], ["Si", 0.3333, 0.1667, 0.2231], ["Si", 0.5, 0.5, 0.2231], ["Si", 0.6667, 0.8333, 0.2231], ["Si", 0.5, 1.0, 0.2231], ["Si", 0.6667, 0.3333, 0.2231], ["Si", 0.8333, 0.6667, 0.2231], ["Si", 0.8333, 0.1667, 0.2231], ["C", 0.1667, 0.6667, 0.2371], ["C", 0.3333, 0.0, 0.2371], ["C", 0.1667, 0.1667, 0.2371], ["C", 0.3333, 0.5, 0.2371], ["C", 0.5, 0.8333, 0.2371], ["C", 0.5, 0.3333, 0.2371], ["C", 0.6667, 0.6667, 0.2371], ["C", 0.8333, 0.0, 0.2371], ["C", 0.6667, 0.1667, 0.2371], ["C", 0.8333, 0.5, 0.2371], ["C", 0.0, 0.8333, 0.2371], ["C", 0.0, 0.3333, 0.2371], ["H", 0.1667, 0.6667, 0.2608], ["H", 0.3333, 0.0, 0.2608], ["H", 0.1667, 0.1667, 0.2608], ["H", 0.3333, 0.5, 0.2608], ["H", 0.5, 0.8333, 0.2608], ["H", 0.5, 0.3333, 0.2608], ["H", 0.6667, 0.6667, 0.2608], ["H", 0.8333, 0.0, 0.2608], ["H", 0.6667, 0.1667, 0.2608], ["H", 0.8333, 0.5, 0.2608], ["H", 0.0, 0.8333, 0.2608], ["H", 0.0, 0.3333, 0.2608], ["O", 0.6891, 0.0183, 0.9186], ["O", 0.4887, 0.475, 0.9652], ["O", 0.3243, 0.9242, 0.7967], ["Ta", 0.8482, 0.4784, 0.6721], ["O", 0.4415, 0.7459, 0.7653], ["O", 0.8423, 0.368, 0.9174], ["O", 0.8344, 0.6551, 0.9638], ["O", 0.2213, 0.8218, 0.7401], ["O", 0.5782, 0.4626, 0.8424], ["O", 0.1773, 0.3226, 0.6427], ["O", 0.9529, 0.7332, 0.7546], ["O", 0.4988, 0.9949, 0.6419], ["O", 0.8401, 0.8463, 0.9103], ["O", 0.3182, 0.175, 0.643], ["O", 0.0061, 0.0152, 0.863], ["O", 0.4133, 0.9667, 0.6942], ["O", 0.3682, 0.8787, 0.9035], ["O", 0.9902, 0.5193, 0.9639], ["Ta", 0.1557, 0.1521, 0.937], ["O", 0.3902, 0.5477, 0.8116], ["O", 0.9749, 0.9722, 0.6421], ["O", 0.3714, 0.1563, 0.8278], ["O", 0.9945, 0.6953, 0.9087], ["O", 0.2946, 0.7213, 0.8456], ["Ta", 0.523, 0.3519, 0.9359], ["O", 0.2241, 0.3582, 0.6993], ["O", 0.6932, 0.3552, 0.6448], ["O", 0.8033, 0.4016, 0.7621], ["O", 0.537, 0.8741, 0.8227], ["O", 0.1861, 0.6579, 0.7853], ["O", 0.9993, 0.666, 0.6892], ["O", 0.849, 0.7157, 0.8575], ["Ta", 0.7641, 0.5689, 0.7466], ["O", 0.3986, 0.2391, 0.6972], ["O", 0.6579, 0.9516, 0.6926], ["O", 0.6815, 0.4918, 0.9158], ["O", 0.5737, 0.1032, 0.758], ["Ta", 0.4098, 0.3811, 0.8194], ["O", 0.637, 0.6201, 0.7395], ["O", 0.566, 0.0819, 0.8591], ["O", 0.4455, 0.3196, 0.7839], ["O", 0.1838, 0.331, 0.9643], ["Ta", 0.7659, 0.2222, 0.7715], ["O", 0.0248, 0.1798, 0.9154], ["Ta", 0.4609, 0.8759, 0.8637], ["O", 0.838, 0.1386, 0.6433], ["O", 0.1657, 0.9093, 0.8597], ["O", 0.3243, 0.644, 0.9646], ["O", 0.3558, 0.697, 0.6434], ["O", 0.1376, 0.9741, 0.697], ["Ta", 0.8758, 0.5488, 0.9343], ["O", 0.5848, 0.8214, 0.8791], ["O", 0.7467, 0.4764, 0.7074], ["O", 0.91, 0.2154, 0.7476], ["Ta", 0.8562, 0.2004, 0.9182], ["O", 0.8163, 0.4155, 0.8456], ["O", 0.4825, 0.9983, 0.9632], ["O", 0.0958, 0.9615, 0.7996], ["O", 0.8519, 0.1879, 0.962], ["Ta", 0.3718, 0.7147, 0.8061], ["O", 0.9829, 0.675, 0.8121], ["Ta", 0.44, 0.1242, 0.787], ["O", 0.1528, 0.8471, 0.6421], ["O", 0.3292, 0.1644, 0.9645], ["Ta", 0.3263, 0.327, 0.6675], ["O", 0.1423, 0.494, 0.7368], ["O", 0.8511, 0.1998, 0.8747], ["Ta", 0.1621, 0.0591, 0.8352], ["Ta", 0.4806, 0.855, 0.6704], ["O", 0.6682, 0.8317, 0.9624], ["Ta", 0.0056, 0.8234, 0.6705], ["O", 0.4772, 0.4808, 0.6459], ["Ta", 0.9922, 0.8487, 0.8828], ["Ta", 0.3428, 0.9784, 0.934], ["Ta", 0.7875, 0.5625, 0.8288], ["Ta", 0.1089, 0.7927, 0.7819], ["O", 0.8492, 0.6544, 0.644], ["O", 0.193, 0.853, 0.9628], ["O", 0.6557, 0.3444, 0.9648], ["O", 0.967, 0.1278, 0.6966], ["O", 0.4744, 0.1711, 0.9186], ["O", 0.3345, 0.3297, 0.9203], ["O", 0.6498, 0.8433, 0.6435], ["O", 0.8448, 0.1916, 0.8091], ["O", 0.3751, 0.7112, 0.7019], ["Ta", 0.0339, 0.315, 0.7142], ["Ta", 0.3142, 0.5079, 0.9354], ["O", 0.8453, 0.8334, 0.687], ["O", 0.2159, 0.2636, 0.8342], ["Ta", 0.7509, 0.2157, 0.8421], ["O", 0.7211, 0.559, 0.7912], ["O", 0.9932, 0.499, 0.6427], ["Ta", 0.2876, 0.6888, 0.7384], ["O", 0.9186, 0.3638, 0.6925], ["O", 0.0223, 0.0238, 0.9651], ["O", 0.3197, 0.094, 0.7529], ["Ta", 0.3212, 0.0528, 0.7124], ["O", 0.183, 0.4952, 0.911], ["Ta", 0.8266, 0.9913, 0.6714], ["O", 0.1735, 0.0064, 0.916], ["O", 0.5007, 0.6352, 0.9189], ["O", 0.6298, 0.2221, 0.8067], ["Ta", 0.6632, 0.8252, 0.9197]]}, "definitions": "The barrier for holes is the channel's valence edge less the insulator's, and that for electrons is the insulator's conduction edge less the channel's. By our own rule, the glass's valence edge passes over one filled level for every 20 anions, which in oxides usually puts it 0.2 to 0.7 eV under the highest, and with nitrogen can put it further. Its conduction edge passes over up to as many empty levels that are spread over fewer than ten atoms.", "notes_on_the_results": {"known_limit": "Against 12 measured cases on GaN and SiC, ten of this method's conduction edges were within about 0.8 eV, as often high as low. MgO's was about 3 eV too low, and that of an oxide of Al and Ti 1.5 eV too high. So a change in the barrier for electrons between insulators was no better than predicting none. "}, "run_times": ["r²SCAN and HSE06 on the channel's crystal (8 atoms): 8 s on 16 vCPUs (Intel Xeon).", "melt, quench and vibrations of the glass with PET-MAD, 6 runs (98 atoms): 900 to 1,981 s each on 4 vCPUs (AMD EPYC, Intel Xeon).", "r²SCAN relaxation of the glass in the DFT code, 6 runs (98 atoms): 135 to 507 s each on 16 vCPUs (AMD EPYC, Intel Xeon).", "levels of the glass in the DFT code, once with HSE06 and twice with dielectric-dependent PBE0, 6 runs (98 atoms): 205 to 414 s each on 16 vCPUs (AMD EPYC).", "melt and quench of the insulator on the channel with PET-MAD, 10 runs (271 atoms): 639 to 1,954 s each on 16 vCPUs (AMD EPYC, Intel Xeon).", "r²SCAN relaxation of the stack in the DFT code, 10 runs (367 atoms): 179 to 504 s each on 16 vCPUs (AMD EPYC, Intel Xeon)."]}